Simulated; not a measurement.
{"formula": "Be4(P2S6)3", "space_group": "C2/m", "property": "one free layer's structure and bands, and the energy to peel it off the crystal", "method": {"name": "r²SCAN+rVV10, with HSE06 for the gap that is marked so", "program": "dft", "known_error": "In our tests its exfoliation energies lay within the wide scatter of measurements for three crystals and 35% under the one measurement for a fourth, the gaps of 11 monolayers were on average a fifth narrower than tunnelling spectra give on a substrate (which itself narrows them), and the ionisation energies of three dichalcogenides were within 0.15 eV of the usual values on a substrate, so that with the narrow gaps their affinities came out 0.4 to 0.6 eV too large, while wide-gap BN's ionisation energy was 1.5 eV too small. Those tests were all without HSE06."}, "notes": ["The layer's values leave out spin–orbit coupling.", "The layer was relaxed with about 14 Å of vacuum between its images, keeping its symmetry, and wasn't tested for distortions or unstable vibrations. Its cell is converged to about 0.3% by its stress, with any steps made between relaxations in fixed cells.", "The space group and the ground state are the bulk crystal's, as are the sizes of the errors in the later notes, though their warnings about the method hold for the layer too.", "The remaining notes are on the crystal's structure and ground state.", "The gap in r²SCAN+rVV10 is typically 20 to 30% too narrow, by our tests."], "caution": "Some of these results are doubtful; see the notes after them.", "values": {"exfoliation_energy_meV_per_Å2": 16.0, "exfoliation_energy_meV_per_atom": 52, "layer_band_gap_eV": 2.04, "layer_gap_is_direct": true, "layer_valence_top_at": "Γ", "layer_conduction_bottom_at": "Γ", "layer_band_gap_hse06_eV": 2.82, "layer_ionisation_energy_eV": 6.29, "layer_electron_affinity_eV": 4.25, "layer_magnetic_order": "none", "layer_thickness_between_outermost_nuclei_Å": 4.32, "layer_strain_when_freed_percent": {"least": 0.1, "greatest": 0.5}, "layer_spacing_in_the_crystal_Å": 6.35, "shortest_contact_between_layers_Å": 3.56}, "structure": {"free_layer": {"layer_group_in_its_standard_setting": "c2/m11", "cell": {"a": 10.152, "b": 10.325, "gamma": 119.45}, "columns": ["element", "x", "y", "height_Å"], "atoms": [["Be", 0.2835, 0.2287, -1.126], ["Be", 0.9453, 0.2287, -1.126], ["Be", 0.0547, 0.7713, 1.126], ["Be", 0.7165, 0.7713, 1.126], ["P", 0.621, 0.2421, -1.253], ["P", 0.9684, 0.9367, -0.929], ["P", 0.2641, 0.5282, -0.767], ["P", 0.7359, 0.4718, 0.767], ["P", 0.0316, 0.0633, 0.929], ["P", 0.379, 0.7579, 1.253], ["S", 0.0615, 0.123, -2.16], ["S", 0.4143, 0.1445, -2.068], ["S", 0.7302, 0.1445, -2.068], ["S", 0.06, 0.4547, -1.587], ["S", 0.3946, 0.4547, -1.587], ["S", 0.7384, 0.4768, -1.367], ["S", 0.0776, 0.8195, -0.963], ["S", 0.7419, 0.8195, -0.963], ["S", 0.3808, 0.7616, -0.882], ["S", 0.6192, 0.2384, 0.882], ["S", 0.258, 0.1805, 0.963], ["S", 0.9224, 0.1805, 0.963], ["S", 0.2616, 0.5232, 1.367], ["S", 0.6054, 0.5453, 1.587], ["S", 0.94, 0.5453, 1.587], ["S", 0.2697, 0.8555, 2.068], ["S", 0.5857, 0.8555, 2.068], ["S", 0.9385, 0.877, 2.16]], "relaxed_in": "r²SCAN+rVV10"}, "bulk_crystal": {"cell": {"a": 17.899, "b": 10.143, "c": 6.408, "beta": 97.63}, "sites": [["Be", "8j", 0.1228, 0.1699, 0.1794], ["P", "4i", 0.0253, 0, 0.8545], ["P", "4i", 0.2704, 0, 0.1202], ["P", "4i", 0.3702, 0, 0.8018], ["S", "4i", 0.0779, 0, 0.3385], ["S", "4i", 0.2511, 0, 0.7847], ["S", "4i", 0.3887, 0, 0.1373], ["S", "8j", 0.0835, 0.1686, 0.8503], ["S", "8j", 0.0865, 0.3423, 0.3274], ["S", "8j", 0.2398, 0.1672, 0.2519]], "relaxed_in": "r²SCAN+rVV10", "starting_structure": "a guess, made by putting other elements into another crystal's structure, and relaxing or resizing it with learned potentials"}}, "ground_state": {"method": "r²SCAN+rVV10", "program": "dft", "energy_above_hull_meV_per_atom": 7, "magnetic_order": "none"}, "notes_on_the_results": {"notes": ["Where the edges lie is less sure than the gap, since other valleys may come close.", "In HSE06, by the DFT code, at the same positions and without spin–orbit coupling, the layer's gap is 2.82 eV, direct or nearly so. The crystal's gap in HSE06 is 2.75 eV.", "The shortest contact between the crystal's layers is P–S, which may be partly a chemical bond, unlike those in the van der Waals crystals of our tests."]}, "run_times": {"this_property": ["r²SCAN+rVV10 single point, 14 runs (28 atoms): from 8 s to 20 s (both of those: 45 k-points) on 16 vCPUs, summing to 3.0 min.", "r²SCAN+rVV10 relaxation in a fixed cell, 4 runs (28 atoms, 9 k-points, cell with vacuum): from 11 s to 28 s (both of those: 7 steps) on 16 vCPUs, summing to 83 s.", "r²SCAN+rVV10 single point with band energies, 2 runs (28 atoms, 9 k-points, cell with vacuum): 12 s (bands at 12 k-points) and 16 s (bands at 14 k-points) on 16 vCPUs.", "HSE06 single point (28 atoms, 3 k-points, cell with vacuum): 22 s on 32 vCPUs (Intel Xeon).", "HSE06 single point with band energies (28 atoms, 30 k-points, bands at 2 k-points): 49 s on 32 vCPUs (Intel Xeon).", "Together these used 1.9 vCPU-hours."]}}